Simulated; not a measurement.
{"formula": "SrAg2RuF8", "space_group": "P2/m", "property": "phonon spectrum", "method": {"name": "harmonic phonons by finite displacements in r²SCAN", "program": "The DFT code for the forces and phonopy 4.13 for the interpolation, with our own scripts for the force constants and sums", "known_error": "In our tests of r²SCAN on magnetic insulators, mostly with a U, the highest optical frequency at Γ, without any longitudinal shift, was typically 1% from the measured one and at worst 35% (17 crystals), and the entropy, which lacks the spins' part, up to 22% too low (4)."}, "notes": ["The force constants are from frozen waves at 8 distinct wavevectors, on a superlattice that is at least 8 Å across.", "The LO–TO splitting is from Born charges and ε∞ found by perturbation theory with PBEsol+U, on the crystal as relaxed in PBEsol+U, with a U of 3.5 eV on Ru, so the longitudinal modes and the highest frequency are less sure than the rest.", "The optical frequencies at Γ are without the shift of the longitudinal modes.", "On a superlattice under 10 Å across the displacements may be off by 5% or more, since it has few of the long waves on which they rest.", "The sums over the modes are given whether or not the crystal survives to each temperature, and leave out anharmonicity, thermal expansion and the spins' part.", "An instability between the calculated wavevectors could be missed, as could a weak one to a uniform strain.", "The Debye temperature is that of a Debye spectrum with the same mean frequency, and can lie far from the usual one, which rests on the sound waves.", "The dispersion's lines are in the reciprocal axes of the conventional cell, and run from Γ up to the wave that doubles the primitive cell. A point with * is interpolated, which is least sure for the lowest branches, and can make a real mode imaginary. At ζ = 0 the longitudinal modes have their shift for that direction. On a superlattice under 10 Å across, a low mode with * can be off by half or more, as one was in our test of HfVGe.", "Wavevectors q are in the reciprocal axes of the conventional cell.", "The remaining notes are on the crystal's structure and ground state.", "r²SCAN can choose the wrong magnetic order, or give one to a crystal that really has none."], "caution": "The crystal's structure or ground state is in some doubt; see the notes after the results.", "structure": {"cell": {"a": 4.287, "b": 7.45, "c": 5.586, "beta": 95.43}, "sites": [["Ag", "2i", 0, 0.2512, 0], ["Sr", "1g", 0.5, 0, 0.5], ["Ru", "1h", 0.5, 0.5, 0.5], ["F", "2m", -0.003, 0, 0.2575], ["F", "2n", 0.1254, 0.5, 0.2922], ["F", "4o", 0.3946, 0.2997, 0.7064]], "relaxed_in": "r²SCAN", "starting_structure": "a calculated one from the Alexandria database"}, "values": {"has_imaginary_modes": false, "highest_frequency_cm-1": 623, "optical_frequencies_at_gamma_cm-1": [46, 60, 69, 81, 94, 98, 104, 114, 117, 125, 160, 168, 176, 182, 197, 198, 211, 235, 240, 264, 268, 270, 281, 293, 298, 329, 343, 476, 482, 502, 538, 574, 580], "highest_longitudinal_frequency_at_gamma_cm-1": 623, "frequencies_at_zone_boundary_cm-1": {"q = (1/2, 0, 1/2)": [27, 32, 66, 75, 78, 79, 90, 98, 99, 111, 118, 126, 139, 148, 170, 177, 202, 211, 216, 219, 237, 251, 257, 270, 278, 279, 288, 296, 313, 348, 480, 483, 514, 522, 576, 583], "q = (0, 1/2, 0)": [32, 34, 45, 47, 67, 68, 68, 92, 96, 101, 126, 133, 138, 140, 161, 170, 187, 195, 206, 207, 236, 240, 266, 274, 274, 292, 297, 325, 338, 353, 476, 480, 501, 574, 576, 580], "q = (1/2, 1/2, 1/2)": [32, 47, 70, 75, 80, 85, 91, 96, 108, 108, 122, 122, 129, 135, 162, 177, 213, 214, 223, 225, 233, 257, 259, 265, 271, 277, 281, 285, 315, 355, 480, 480, 521, 522, 576, 582], "q = (0, 0, 1/2)": [36, 47, 48, 53, 58, 60, 80, 83, 90, 92, 124, 136, 139, 160, 174, 182, 192, 202, 205, 225, 245, 254, 262, 268, 276, 280, 286, 303, 324, 333, 478, 482, 510, 519, 570, 623], "q = (1/2, 0, 0)": [43, 58, 60, 63, 71, 82, 86, 87, 91, 102, 115, 121, 132, 152, 167, 171, 177, 191, 214, 216, 237, 247, 257, 259, 282, 293, 300, 312, 323, 345, 476, 476, 513, 522, 575, 607], "q = (0, 1/2, 1/2)": [47, 50, 50, 51, 56, 65, 81, 86, 102, 112, 117, 125, 138, 150, 179, 188, 193, 202, 210, 224, 246, 246, 262, 277, 280, 280, 281, 302, 302, 349, 475, 485, 507, 534, 570, 616], "q = (1/2, 1/2, 0)": [49, 52, 57, 57, 77, 81, 84, 86, 107, 117, 119, 121, 129, 139, 163, 170, 178, 181, 220, 225, 230, 254, 257, 270, 273, 285, 288, 315, 323, 352, 472, 476, 512, 532, 575, 606]}, "dispersion_cm-1": {"(ζ, 0, 0)": {"ζ = 0": [0, 0, 0, 46, 69, 75, 81, 94, 104, 104, 114, 119, 125, 160, 170, 178, 183, 197, 198, 211, 240, 253, 264, 268, 277, 281, 293, 301, 329, 343, 477, 482, 519, 538, 574, 609], "ζ = 1/4*": [33, 35, 48, 54, 79, 80, 87, 91, 100, 102, 110, 120, 122, 158, 174, 175, 178, 196, 197, 206, 248, 252, 255, 267, 273, 293, 296, 308, 334, 337, 476, 477, 517, 530, 574, 609], "ζ = 1/2": [43, 58, 60, 63, 71, 82, 86, 87, 91, 102, 115, 121, 132, 152, 167, 171, 177, 191, 214, 216, 237, 247, 257, 259, 282, 293, 300, 312, 323, 345, 476, 476, 513, 522, 575, 607]}, "(0, ζ, 0)": {"ζ = 0": [0, 0, 0, 46, 60, 69, 81, 95, 98, 104, 114, 117, 125, 168, 174, 176, 183, 198, 199, 211, 235, 240, 268, 270, 281, 292, 298, 312, 343, 349, 477, 482, 502, 569, 574, 580], "ζ = 1/4*": [18, 23, 42, 46, 60, 68, 74, 94, 100, 102, 111, 125, 132, 163, 164, 172, 190, 191, 205, 209, 236, 239, 267, 272, 277, 293, 298, 319, 340, 351, 476, 481, 501, 572, 574, 580], "ζ = 1/2": [32, 34, 45, 47, 67, 68, 68, 92, 96, 101, 126, 133, 138, 140, 161, 170, 187, 195, 206, 207, 236, 240, 266, 274, 274, 292, 297, 325, 338, 353, 476, 480, 501, 574, 576, 580]}, "(0, 0, ζ)": {"ζ = 0": [0, 0, 0, 46, 61, 69, 81, 94, 102, 104, 114, 118, 125, 160, 175, 183, 189, 197, 198, 211, 240, 245, 264, 268, 270, 281, 293, 302, 329, 343, 477, 482, 507, 538, 574, 614], "ζ = 1/4*": [22, 27, 47, 53, 60, 66, 74, 86, 86, 108, 122, 126, 133, 160, 176, 184, 193, 193, 202, 217, 242, 252, 260, 268, 272, 281, 290, 302, 331, 336, 479, 480, 509, 529, 572, 619], "ζ = 1/2": [36, 47, 48, 53, 58, 60, 80, 83, 90, 92, 124, 136, 139, 160, 174, 182, 192, 202, 205, 225, 245, 254, 262, 268, 276, 280, 286, 303, 324, 333, 478, 482, 510, 519, 570, 623]}}, "density_of_states": {"bin_width_cm-1": 40, "percent_of_modes": [3, 14, 14, 8, 10, 8, 14, 9, 4, 0, 0, 4, 3, 3, 4, 1]}, "mean_frequency_cm-1": 234, "mean_frequency_by_element_cm-1": {"Ag": 85, "Sr": 125, "Ru": 266, "F": 281}, "debye_temperature_of_the_mean_frequency_K": 449, "widest_gap_cm-1": 115, "branch_groups": [{"branches": 30, "range_cm-1": [0, 355], "kinetic_energy_percent": {"F": 63, "Ag": 20}}, {"branches": 2, "range_cm-1": [470, 485], "kinetic_energy_percent": {"F": 99}}, {"branches": 4, "range_cm-1": [501, 623], "kinetic_energy_percent": {"F": 78, "Ru": 22}}], "zero_point_energy_meV_per_atom": 43.5, "vibrational_free_energy_meV_per_atom": {"50 K": 43, "100 K": 39, "200 K": 22, "298 K": -5, "600 K": -126, "1000 K": -345}, "vibrational_entropy_J_per_K_mol_atoms": {"50 K": 4.0, "100 K": 10.6, "200 K": 21.8, "298 K": 30.0, "600 K": 46.2, "1000 K": 58.6}, "isochoric_heat_capacity_J_per_K_mol_atoms": {"50 K": 6.5, "100 K": 12.8, "200 K": 19.2, "298 K": 21.8, "600 K": 24.0, "1000 K": 24.6}, "isochoric_specific_heat_at_298_K_J_per_g_K": 0.47, "mean_on_site_force_constant_N_per_m": {"Ag": 61, "Sr": 99, "Ru": 660, "F": 113}, "rms_displacement_along_one_axis_at_298_K_Å": {"Ag": 0.14, "Sr": 0.112, "Ru": 0.096, "F": 0.135}, "rms_displacement_along_one_axis_at_0_K_Å": {"Ag": 0.049, "Sr": 0.045, "Ru": 0.036, "F": 0.068}, "rms_displacement_by_axis_at_298_K_Å": {"Ag": {"a": 0.172, "b": 0.116, "c": 0.119}, "Sr": {"a": 0.117, "b": 0.096, "c": 0.121}, "Ru": {"a": 0.097, "b": 0.084, "c": 0.105}, "F": {"a": 0.141, "b": 0.127, "c": 0.135}}}, "ground_state": {"method": "r²SCAN", "program": "dft", "energy_above_hull_meV_per_atom": 45, "magnetic_order": "antiferromagnetic"}, "notes_on_the_results": {"notes": ["The zone's boundary is listed only where a wave doubles the cell. The softest mode there has 65% of its kinetic energy on Ag and 35% on F.", "The forces are those of its calculated antiferromagnetic order at 0 K.", "The remaining notes are on the crystal's structure and ground state.", "Without a U, the gap in r²SCAN of a compound with moments on an open d shell can be several times too narrow.", "The ground state leaves out spin–orbit coupling, which is strong on Ru, and can change or remove the moments, and with them the order and any gap."]}, "run_times": {"this_property": ["r²SCAN single point, 104 runs (spin-polarised): from 73 s (24 atoms, 160 k-points) to 7.8 min (48 atoms, 80 k-points) on 16 vCPUs, summing to 5.1 h.", "PBEsol+U single point, 4 runs (24 atoms, spin-polarised): from 10 s (16 k-points, light settings) to 20 s (24 k-points) on 4 vCPUs (AMD EPYC), summing to 59 s.", "PBEsol+U single point, 2 runs (24 atoms, spin-polarised): 22 s (128 k-points) and 27 s (120 k-points) on 16 vCPUs.", "PBEsol+U search for the lowest filling of the orbitals, 2 runs (24 atoms, 9 k-points, spin-polarised, light settings): 10 to 72 s each on 4 vCPUs (AMD EPYC).", "PBEsol+U relaxation (24 atoms, 60 k-points, spin-polarised, 7 steps): 30 s on 16 vCPUs (AMD EPYC).", "PBEsol+U single point with band energies, 2 runs (24 atoms, 120 k-points, spin-polarised): 23 s (bands at 23 k-points) and 44 s (bands at 121 k-points) on 16 vCPUs (AMD EPYC).", "PBEsol+U DFPT permittivity and Born charges with their ground state (24 atoms, 80 k-points, further k-points of its own for the field's response, spin-polarised): 2.1 min on 16 vCPUs (AMD EPYC).", "phonopy, phonon spectrum and thermal properties from given force constants (12 atoms): 3 s on 4 vCPUs (AMD EPYC).", "phonopy, phonon density of states from given force constants (12 atoms): 2 s on 4 vCPUs (AMD EPYC).", "phonopy, phonon dispersion from given force constants (12 atoms): 2 s on 4 vCPUs (AMD EPYC).", "Together these used 83 vCPU-hours."]}}